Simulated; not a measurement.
{"formula": "YTaRh2Sb2", "space_group": "Pmn2_1", "property": "refractive index and optical absorption", "method": {"name": "r²SCAN by independent particles, moved to HSE06's gap, without excitons, local fields, phonons or spin–orbit coupling", "program": "dft", "known_error": "In our tests on 54 crystals with direct gaps over 1.2 eV, it missed the refractive index measured below the gap by 3% on average, while Abbe numbers were about a quarter too high, and absorption near the edge was often only half the measured."}, "notes": ["If p, d or f levels of Sb form a band edge, spin–orbit coupling mixes them, which can brighten a weak or forbidden transition, though not one that parity forbids, and can shrink the spread between polarisations.", "The onsets share the error of HSE06's gap. In our tests on 13 compounds of Ru, Rh or Os without moments, to which it gave under 2.3 eV, HSE06's gap was always wider than the measured one, by 0.35 eV on average.", "The remaining notes are on the crystal's structure and ground state.", "With spin–orbit coupling a gap in r²SCAN is usually too narrow, so it needn't be nearer the real one than the gap without."], "caution": "Some of these results are doubtful; see the notes after them.", "values": {"refractive_index_at_long_wavelengths": 3.9, "electronic_permittivity": 15.2, "refractive_index_at_589_nm": 5.18, "refractive_index_at_589_nm_by_polarisation": {"along a": 5.07, "along b": 5.32, "along c": 5.15}, "birefringence_at_long_wavelengths": 0.034, "birefringence_at_589_nm": 0.256, "abbe_number": null, "onset_of_direct_absorption_at_1_per_μm_eV": 1.77, "onset_above_band_gap_eV": 0.48, "onset_of_direct_absorption_at_10_per_μm_eV": 2.04, "direct_absorption_at_589_nm_per_μm": 13, "efficiency_of_an_ideal_solar_cell_0.5_μm_thick_by_direct_absorption_percent": 18.7}, "structure": {"cell": {"a": 4.467, "b": 8.98, "c": 6.334}, "sites": [["Y", "2a", 0, 0.123, 0], ["Ta", "2a", 0, 0.6198, 0.0126], ["Rh", "2a", 0, 0.3917, 0.2735], ["Rh", "2a", 0, 0.8479, 0.2332], ["Sb", "2a", 0, 0.1309, 0.4958], ["Sb", "2a", 0, 0.6245, 0.5222]], "relaxed_in": "r²SCAN", "starting_structure": "a calculated one from the Open Quantum Materials Database"}, "ground_state": {"method": "r²SCAN", "program": "dft", "energy_above_hull_meV_per_atom": 0, "magnetic_order": "none"}, "notes_on_the_results": {"notes": ["Every transition is moved up by 0.27 eV, which makes the least direct gap 1.39 eV, as in HSE06. The band gap in HSE06 is 1.29 eV, and without phonons nothing is absorbed between the two.", "The transition across r²SCAN's least direct gap, at Γ, is forbidden or nearly so: its Kane energy 2|p|²/m is under 0.01 eV. The first transition at that point whose mean Kane energy is 1 eV or more lies 1.22 eV higher.", "Direct absorption that is under 1 per μm, but can still matter in a thick piece, begins at the least direct gap of 1.39 eV.", "Some polarisation reaches 1 per μm at 1.76 eV, and at 1.86 eV all of them do, a spread of 0.11 eV. By axis, it is first reached at 1.76 eV along a, 1.86 eV along b and 1.76 eV along c.", "Up to 8 eV, the mean ε₂, smoothed by 0.1 eV, has a peak of 25 at 2.8 eV.", "Light of 589 nm lies above the direct gap, so the index there is the real part of a complex one, which we haven't tested and which can change fast with the wavelength. The mean index rises by 0.5355 from 656 to 486 nm, for an Abbe number of 7.8, which doesn't count, since the crystal absorbs at or near those wavelengths.", "Sunlight (AM1.5G) offers 36.2 mA/cm² above the band gap of 1.29 eV, of which a film 500 nm thick on a mirror, with no reflection at its front, absorbs 20.8 by direct transitions. With only the radiative loss of a perfect absorber with that gap, a film's efficiency would be 18.7%.", "Spin–orbit coupling, which is left out, narrows the band gap by 0.12 eV, but hardly changes the least direct one.", "The remaining notes are on the crystal's structure and ground state.", "Without spin–orbit coupling, a narrow gap in r²SCAN of a compound of Sb, Te, Hg or Tl can be too wide as well as too narrow."]}, "run_times": {"this_property": ["HSE06 single point with band energies (12 atoms, 72 k-points, bands at 4 k-points): 42 s on 16 vCPUs (AMD EPYC).", "r²SCAN single point with independent-particle optics (12 atoms, 120 k-points, 30-point k-mesh for the optics, 177 bands, k·p interpolation between the k-points): 2.4 min on 4 vCPUs (AMD EPYC).", "r²SCAN single point with independent-particle optics (12 atoms, 120 k-points, 1 k-point for the optics, 58 empty bands): 75 s on 4 vCPUs (AMD EPYC).", "Together these used 26 vCPU-minutes."]}}